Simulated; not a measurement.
{"title": "Zn in place of Ga, by its depth in GaAs(001)-c(4×4)β, strained by +3.0% in its plane", "sort": "surface segregation", "process": "epitaxy on GaAs from the vapour, or its doping, pretreatment or contamination", "equation": "Zn (deep) + Ga (shallow) → Zn (shallow) + Ga (deep)", "surface": "GaAs(001)-c(4×4)β, strained by +3.0% in its plane: blocks of three As dimers on a whole layer of As. It is clean.", "series": [{"series": "surface segregation, as the strain changes (dopant: Zn; its sublattice: cation sites; crystal: GaAs; face: (001)-c(4×4)β; cover: none)", "what_changes": "the strain", "here": "strained by +3.0% in its plane"}, {"series": "surface segregation, as the dopant changes (its sublattice: cation sites; crystal: GaAs; face: (001)-c(4×4)β; cover: none; strain: strained by +3.0% in its plane)", "what_changes": "the dopant", "here": "Zn"}, {"series": "surface segregation, as the face changes (dopant: Zn; its sublattice: cation sites; crystal: GaAs; cover: none; strain: strained by +3.0% in its plane)", "what_changes": "the face", "here": "(001)-c(4×4)β"}], "method": {"slab": "The slab has 14 atomic layers, and was built, before its strain, at the bulk's r²SCAN+rVV10 lattice constants. Its lowest two layers are held, as is the underside's ending of H on three dangling bonds in four. The top's reconstruction and cover were chosen, and weren't tested against others. The dopant was relaxed from the lattice's sites. No other form, such as an interstitial, was searched for. For this record DFT relaxed all but the 28 held atoms of the slab's 122 (Ga₄₇ZnAs₆₂H₁₂), in a periodic cell of 11.63 by 11.63 Å at 90° (1.35 nm²) that is 32.5 Å high.", "dft": "Plane-wave PAW DFT in our DFT code, with a cutoff of 510 eV (around which the plane waves fade out), a 2×2 mesh of k-points shifted from Γ by 0.5 and 0.5 of a step, Gaussian smearing of 0.02 eV and a dipole correction. Structures were converged on r²SCAN+rVV10's own forces, to 0.03 eV/Å unless a doubt says otherwise, by our optimiser, in which a learned potential only chooses the next point. Each energy is then a single point with a search for lower electronic states, magnetic ones included. The values in HSE06-D3(BJ), rev-vdW-DF2 and RPBE are such single points on r²SCAN+rVV10's structures, and not those methods' own minima or saddles. RPBE has no dispersion term, so can put a state that dispersion binds, as it does a large adsorbed molecule, far too high.", "search": "Each slab was relaxed by DFT from the built lattice, with no search for rebuilt forms, so a lower form may exist."}, "known_errors": ["This sort of step missed our check against measurements. Against 6 measured segregation enthalpies on Si(001) and Ge(001), r²SCAN+rVV10 was off by 0.29 eV on average (53% of their mean size), and too low in 4. On the same structures the error was 0.30 eV (53%) in HSE06-D3(BJ), 0.26 eV (47%) in rev-vdW-DF2, 0.28 eV (51%) in RPBE. Of 9 differences over 0.3 eV between those cases, r²SCAN+rVV10 had the right sign in 8, and was off by 0.39 eV (72%) on average. The references are all one laboratory's, from growth that may not have reached equilibrium, and no compound was checked.", "On our structures, mostly of non-metals, VASP's single points repeated 133 of r²SCAN+rVV10's barriers to 0.008 eV on average (1% of their mean size), and 159 reaction energies to 0.012 eV (1%). A finer k-mesh moved such values by under 0.01 eV on average (under 1%), and by 0.17 eV at most.", "Segregation energies can depend more on the k-mesh than that average, where the dopant gives a carrier. A dopant can also give its carrier to the surface's own states, and its energy then needn't have levelled off by the deep reference's layer.", "Energies are electronic ones, extrapolated to no smearing, with no zero-point, thermal or entropy terms and no spin–orbit coupling. They hold for this slab and coverage, and the slab's size wasn't varied for this case."], "doubts": ["Some of these results are doubtful; see the notes after them."], "values": [{"quantity": "segregation energy to the third atomic layer", "definition": "The neutral slab's energy with the Zn atom there, less that with it in the ninth atomic layer, so it's negative where the shallower site is favoured. There is one Zn atom to 135 Å² of the face, so neither state is the dilute bulk's. Where a layer has several such sites, the lowest counts. A state whose carrier was spread out was also relaxed from the structure and moments of one in which it's trapped.", "eV": {"r²SCAN+rVV10": -0.35, "HSE06-D3(BJ)": -0.55, "rev-vdW-DF2": -0.18, "RPBE": -0.25}, "agreement": "The slab's 3 methods with dispersion agree on the sign, and span 0.37 eV, or 106% of r²SCAN+rVV10's value. RPBE, without dispersion, has the same sign as r²SCAN+rVV10."}, {"quantity": "segregation energy to the fifth atomic layer", "definition": "As for the value before, at this site.", "eV": {"r²SCAN+rVV10": -0.1, "HSE06-D3(BJ)": -0.15, "rev-vdW-DF2": -0.06, "RPBE": -0.06}, "agreement": "The slab's 3 methods with dispersion agree on the sign, and span 0.09 eV. RPBE, without dispersion, has the same sign as r²SCAN+rVV10."}, {"quantity": "segregation energy to the seventh atomic layer", "definition": "As for the value before, at this site.", "eV": {"r²SCAN+rVV10": -0.04, "HSE06-D3(BJ)": -0.05, "rev-vdW-DF2": -0.02, "RPBE": -0.01}, "agreement": "The slab's 3 methods with dispersion agree on the sign, and span 0.03 eV."}], "notes": ["HSE06-D3(BJ)'s values are less sure, since the program warned of the state “Zn in the fifth atomic layer” and the state “Zn in the ninth atomic layer” (gap may close).", "In HSE06-D3(BJ) the total moment of the state “Zn in the seventh atomic layer” doesn't fit the number of electrons, since levels are partly filled over the k-points. A state with a gap may lie lower in that method.", "In HSE06-D3(BJ) the atoms' moments differ much from r²SCAN+rVV10's in the state “Zn in the fifth atomic layer”."], "states": {"about": "All of these are r²SCAN+rVV10's, unless a key names another method. An atom's number is its place in the cell, and a bonded neighbour is any atom within about 1.3 times the sum of the covalent radii, which at a saddle can be a mere contact. Bader's charges are left out where their basins were doubtful, and on a slab with covalent bonds between like atoms, where their signs can mislead. Löwdin's are on another scale, and are too positive by the electrons that their orbitals miss, as their mean shows. Atoms' moments are Hirshfeld's. A slab's gap and edges are those of the whole thin slab at its k-points, surface states and underside included, so they aren't the material's own. Those points omit Γ, so they can overstate even the slab's gap, and serve only to compare states. The dipole is the whole cell's, and is positive where its positive end is on top.", "each": [{"state": "Zn in the third atomic layer", "formula": "Ga₄₇ZnAs₆₂H₁₂", "forms_relaxed_by_dft": 3, "bonded_neighbours_Å": {"Zn18": "As24 2.45, As25 2.47, As7 2.53, As10 2.54"}, "loewdin_charges_e": {"Zn18": 1.22, "mean of all atoms": 0.03}, "moments_muB": {"cell": 1.0, "As7": 0.57}, "gap_eV": {"r²SCAN+rVV10": 0.49, "HSE06-D3(BJ)": 0.85}, "band_edges_from_the_vacuum_eV": {"r²SCAN+rVV10": {"highest_filled": -5.29, "lowest_empty": -4.8}, "HSE06-D3(BJ)": {"highest_filled": -5.46, "lowest_empty": -4.61}}, "dipole_e_Å": -0.36, "positions_Å": "As7 4.50 1.01 23.40; As10 7.32 4.49 23.31; Zn18 5.78 2.82 22.18; As24 7.21 1.41 20.76; As25 4.26 4.28 20.88"}, {"state": "Zn in the fifth atomic layer", "formula": "Ga₄₇ZnAs₆₂H₁₂", "forms_relaxed_by_dft": 4, "bonded_neighbours_Å": {"Zn36": "As43 2.45, As42 2.46, As28 2.47, As25 2.50"}, "loewdin_charges_e": {"Zn36": 1.24, "mean of all atoms": 0.03}, "gap_eV": {"r²SCAN+rVV10": 0.0, "HSE06-D3(BJ)": 0.11}, "band_edges_from_the_vacuum_eV": {"HSE06-D3(BJ)": {"highest_filled": -5.45, "lowest_empty": -5.34}}, "dipole_e_Å": -0.46, "positions_Å": "As25 4.26 4.25 20.86; As28 7.22 7.21 20.39; Zn36 5.64 5.64 19.32; As42 7.19 4.28 17.98; As43 4.29 7.19 17.97"}, {"state": "Zn in the seventh atomic layer", "formula": "Ga₄₇ZnAs₆₂H₁₂", "forms_relaxed_by_dft": 4, "bonded_neighbours_Å": {"Zn52": "As60 2.45, As58 2.46, As42 2.47, As44 2.47"}, "loewdin_charges_e": {"Zn52": 1.24, "mean of all atoms": 0.03}, "gap_eV": {"r²SCAN+rVV10": 0.0, "HSE06-D3(BJ)": 0.0}, "dipole_e_Å": -0.44, "positions_Å": "As42 7.20 4.29 17.92; As44 10.16 7.26 17.92; Zn52 8.67 5.78 16.62; As58 10.12 4.33 15.26; As60 7.23 7.22 15.24"}, {"state": "Zn in the ninth atomic layer", "formula": "Ga₄₇ZnAs₆₂H₁₂", "forms_relaxed_by_dft": 4, "bonded_neighbours_Å": {"Zn68": "As74 2.45, As75 2.45, As60 2.45, As57 2.45"}, "loewdin_charges_e": {"Zn68": 1.25, "mean of all atoms": 0.03}, "moments_muB": {"cell": 0.51}, "gap_eV": {"r²SCAN+rVV10": 0.0, "HSE06-D3(BJ)": 0.06}, "dipole_e_Å": -0.45, "positions_Å": "As57 4.33 4.33 15.15; As60 7.23 7.22 15.20; Zn68 5.78 5.80 13.83; As74 7.22 4.32 12.50; As75 4.34 7.23 12.46"}]}, "notes_on_the_results": {"doubts": ["In the deep reference the dopant's carrier is spread out, while with the dopant in some shallower sites it's trapped on one other atom. Those values include that trapping, which a hybrid tends to favour.", "In at least one state a carrier lies partly on the slab's held underside, so the energies may differ from a thick crystal's."]}, "run_times": ["r²SCAN+rVV10 relaxation in our DFT code, with the learned potential PET-MAD choosing the steps, 15 runs (122 atoms): 275 to 1,135 s each on 32 vCPUs (AMD EPYC, Intel Xeon).", "r²SCAN+rVV10 single point in our DFT code, with a search for lower electronic states, 15 runs (122 atoms): 193 to 558 s each on 32 vCPUs (AMD EPYC, AMD EPYC 9755, Intel Xeon).", "rev-vdW-DF2 single point in our DFT code, with a search for lower electronic states, 4 runs (122 atoms): 144 to 423 s each on 32 vCPUs (AMD EPYC, AMD EPYC 9755).", "RPBE single point in our DFT code, with a search for lower electronic states, 4 runs (122 atoms): 137 to 558 s each on 32 vCPUs (AMD EPYC, AMD EPYC 9755, Intel Xeon).", "HSE06-D3(BJ) single point in our DFT code, with a search for lower electronic states, 4 runs (122 atoms): 39 to 44 s each on one H100."]}